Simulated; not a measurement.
{"title": "On SrF₂(111), one Sr atom takes 1 CH₃ in exchange for the surface's halide", "sort": "ligand exchange", "process": "A model of a step in thermal atomic layer etching. Materials and reagents are varied systematically, so this pair needn't be a known or workable etch.", "surface": "SrF₂(111). The reacting atom is one of the top Sr atoms, chosen for its low coordination. It starts with 7 F as neighbours, of which no F is terminal.", "notation": "Each energy is that of its equation's right side less the left, so it's negative where energy is released. What isn't in square brackets is a gas.", "series": [{"series": "On fluorides and fluorinated surfaces, a metal atom takes 1 CH₃ in exchange for the surface's halide", "what_changes": "the surface", "here": "SrF₂(111)"}, {"series": "On the (111) face of a fluorite difluoride, a metal atom takes 1 CH₃ in exchange for the surface's halide", "what_changes": "the compound", "here": "SrF₂"}, {"series": "On SrF₂(111), one Sr atom takes 1 of an anionic ligand in exchange for the surface's halide", "what_changes": "the ligand", "here": "CH₃"}, {"series": "On SrF₂(111), one Sr atom takes one CH₃ after another", "what_changes": "their number", "here": 1}], "method": {"slab": "The slab was cut from the crystal, at r²SCAN+rVV10's lattice, as a stoichiometric and nonpolar one whose ending the learned potential PET-MAD chose. Both its sides were relaxed in r²SCAN+rVV10 before its lowest atoms were held. For this record DFT relaxed all but the 18 held atoms of the slab's 81 (Sr₂₇F₅₄), in a periodic cell of 12.23 by 12.23 Å at 60° (1.29 nm²) that is 27.5 Å high.", "dft": "Plane-wave PAW DFT in our DFT code, with a cutoff of 570 eV (around which the plane waves fade out), the Γ point alone, Gaussian smearing of 0.02 eV and a dipole correction. Each gas is one molecule in a box, at the same cutoff. Structures were converged on r²SCAN+rVV10's own forces, to 0.03 eV/Å unless a doubt says otherwise, by our optimiser, in which a learned potential only chooses the next point. Each energy is then a single point with a search for lower electronic states, magnetic ones included. The values in HSE06-D3(BJ), rev-vdW-DF2, RPBE and ωB97M-V are such single points on r²SCAN+rVV10's structures, and not those methods' own minima or saddles. RPBE has no dispersion term, so can put a state that dispersion binds, as it does a large adsorbed molecule, far too high.", "search": "Each changed surface was searched with the potential PET-MAD-S 1.6, learned from r²SCAN without spin, with D3(BJ) added, in 144 to 480 relaxations from random starts, short hot dynamics, ligands placed anew and hops of anions. Only forms in which every ligand is whole and bonded to the reacting atom, and no other metal atom has moved by over 1.6 Å, were counted. Those counts include a deeper search, from new starts and with more moves of anions, for the surface without its Sr atom and 2 F. The vacancy was also searched without the limit on moves, which gained 0.1 eV at most. Molecules' shapes and spins were searched with the learned potential OrbMol-v2. DFT relaxed the lowest one or few of each, and its own lowest is given. A lower form may exist.", "crystal": "The bulk crystal is SrF₂ in the space group Fm-3m, relaxed in r²SCAN+rVV10, with a 6×6×6 mesh of k-points."}, "known_errors": ["This sort missed our check against the temperatures at which chlorosilanes and TiCl₄ begin to etch fluoride powders, which tests only an order. Over 17 cases, the energy of an atom's whole removal from one flat face in r²SCAN+rVV10 put 28 of 38 like pairs (74%) in the measured order, where the mark was 75% and chance gives 50%. Those cases rest on seven slabs, and no other ligand or sort of surface was tested.", "A search with twice the effort and another seed led DFT to a form of one of the changed surfaces over 0.1 eV lower in 11 of 46 repeated cases (by up to 1.33 eV). Those repeats were made without any deeper search. On halides, slabs with 1.5 to 2.1 times the atoms changed 12 cases' energies by 0.076 eV on average (2.1% of their mean size), and by at most 0.22. VASP, on the same structures and where it found the same total moments, changed 26 cases' energies by 0.035 eV on average (1.3% of their mean size), and by at most 0.18. A finer k-mesh changed 24 cases' energies by 0.007 eV on average (0.2% of their mean size), and by at most 0.08.", "With two or more ligands on the atom, one search alone can miss a far lower form. ", "Molecules and crystals passed our check of the changes between like cases, against measured or tabulated enthalpies, which include the vibrations that these energies lack. r²SCAN+rVV10's mean errors, with their shares of the enthalpies' mean size, were 0.17 eV (5%) for 19 sublimations of halides, 0.10 eV (9%) for 13 gaseous dimers and adducts, 0.31 eV (33%) for 9 gas reactions that each exchange two to four F for Cl (half of it from InF₃ alone) and 0.33 eV (35%) for 4 reactions that form gaseous acetylacetonates. In the first two groups its values mostly lie above the enthalpies. On r²SCAN+rVV10's structures the four shares were 4, 8, 50 and 52% in HSE06-D3(BJ); 11, 10, 39 and 46% in rev-vdW-DF2; 43, 42, 41 and 53% in RPBE; 4, 5, 35 and 24% in ωB97M-V.", "Energies are electronic ones, extrapolated to no smearing, with no zero-point, thermal or entropy terms and no spin–orbit coupling. They hold for this slab and coverage, and the slab's size wasn't varied for this case.", "These are differences between minima. No barrier was calculated, nor any decomposition of the ligands, and each gas is the one written molecule, though some would condense or form larger ones."], "values": [{"quantity": "energy to take up the last ligand from its acid", "definition": "[the starting surface] + CH₄ → [the surface with 1 CH₃ on its Sr atom and 1 F fewer] + HF", "eV": {"r²SCAN+rVV10": 3.21, "HSE06-D3(BJ)": 3.06, "rev-vdW-DF2": 3.15, "RPBE": 3.22, "ωB97M-V": 3.13}, "agreement": "The 4 methods with dispersion agree on the sign, and span 0.15 eV, or 5% of r²SCAN+rVV10's value. RPBE, without dispersion, has the same sign as r²SCAN+rVV10."}, {"quantity": "energy for the atom to leave with its ligands", "definition": "[the surface with 1 CH₃ on its Sr atom and 1 F fewer] → [the surface without its Sr atom and 2 F] + SrF(CH₃)", "eV": {"r²SCAN+rVV10": 6.39, "HSE06-D3(BJ)": 6.27, "rev-vdW-DF2": 5.77, "RPBE": 4.49, "ωB97M-V": 6.46}, "agreement": "The 4 methods with dispersion agree on the sign, and span 0.69 eV, or 11% of r²SCAN+rVV10's value. RPBE, without dispersion, has the same sign as r²SCAN+rVV10."}, {"quantity": "energy for the atom to leave as its plain halide", "definition": "[the starting surface] → [the surface without its Sr atom and 2 F] + SrF₂", "eV": {"r²SCAN+rVV10": 6.8, "HSE06-D3(BJ)": 6.65, "rev-vdW-DF2": 6.22, "RPBE": 5.05, "ωB97M-V": 6.88}, "agreement": "The 4 methods with dispersion agree on the sign, and span 0.66 eV, or 10% of r²SCAN+rVV10's value. RPBE, without dispersion, has the same sign as r²SCAN+rVV10."}, {"quantity": "energy of the whole removal from this site", "definition": "[the starting surface] + CH₄ → [the surface without its Sr atom and 2 F] + SrF(CH₃) + HF", "eV": {"r²SCAN+rVV10": 9.6, "HSE06-D3(BJ)": 9.32, "rev-vdW-DF2": 8.92, "RPBE": 7.71, "ωB97M-V": 9.59}, "agreement": "The 4 methods with dispersion agree on the sign, and span 0.68 eV, or 7% of r²SCAN+rVV10's value. RPBE, without dispersion, has the same sign as r²SCAN+rVV10."}, {"quantity": "energy of the whole removal from the bulk crystal", "definition": "[one Sr atom's share of the bulk crystal] + CH₄ → SrF(CH₃) + HF", "eV": {"r²SCAN+rVV10": 7.44, "HSE06-D3(BJ)": 7.25, "rev-vdW-DF2": 6.9, "RPBE": 5.95, "ωB97M-V": 7.35}, "agreement": "The 4 methods with dispersion agree on the sign, and span 0.54 eV, or 7% of r²SCAN+rVV10's value. RPBE, without dispersion, has the same sign as r²SCAN+rVV10."}, {"quantity": "energy to take up the last ligand from another reagent", "definition": "[the starting surface] + Al(CH₃)₃ → [the surface with 1 CH₃ on its Sr atom and 1 F fewer] + AlF(CH₃)₂", "eV": {"r²SCAN+rVV10": 1.04, "HSE06-D3(BJ)": 1.02, "rev-vdW-DF2": 1.05, "RPBE": 1.16, "ωB97M-V": 1.02}, "agreement": "The 4 methods with dispersion agree on the sign, and span 0.03 eV, or 3% of r²SCAN+rVV10's value. RPBE, without dispersion, has the same sign as r²SCAN+rVV10."}, {"quantity": "energy of the whole removal from this site by that reagent", "definition": "[the starting surface] + Al(CH₃)₃ → [the surface without its Sr atom and 2 F] + SrF(CH₃) + AlF(CH₃)₂", "eV": {"r²SCAN+rVV10": 7.43, "HSE06-D3(BJ)": 7.28, "rev-vdW-DF2": 6.82, "RPBE": 5.65, "ωB97M-V": 7.48}, "agreement": "The 4 methods with dispersion agree on the sign, and span 0.66 eV, or 9% of r²SCAN+rVV10's value. RPBE, without dispersion, has the same sign as r²SCAN+rVV10."}], "states": {"about": "All of these are r²SCAN+rVV10's, unless a key names another method. An atom's number is its place in the cell, and a bonded neighbour is any atom within about 1.3 times the sum of the covalent radii. A slab's gap and edges are those of the whole thin slab at its k-points, surface states and underside included, so they aren't the material's own. Where a molecule has no bound empty level, its LUMO is a state of its box. The dipole is the whole cell's, and is positive where its positive end is on top. Numbers differ from state to state. Positions are those of the reacting atom, its ligands and their bonded neighbours, or of the atoms around a vacancy, with the vacuum along +z.", "each": [{"state": "the starting surface", "formula": "Sr₂₇F₅₄", "bonded_neighbours_Å": {"Sr21": "F45 2.47, F70 2.49, F71 2.49, F65 2.49, F43 2.50, F63 2.50, F44 2.50"}, "bonds_that_tie_it_to_the_surface_Å": {"Sr21": [2.47, 2.49, 2.49, 2.49, 2.5, 2.5, 2.5]}, "bader_charges_e": {"Sr21": 1.72}, "gap_eV": {"r²SCAN+rVV10": 7.2, "HSE06-D3(BJ)": 8.32}, "band_edges_from_the_vacuum_eV": {"r²SCAN+rVV10": {"highest_filled": -8.15, "lowest_empty": -0.95}, "HSE06-D3(BJ)": {"highest_filled": -9.22, "lowest_empty": -0.9}}, "dipole_e_Å": 0.0, "positions_Å": "Sr21 10.19 3.53 13.45; F43 10.19 1.17 12.61; F44 12.23 4.70 12.61; F45 10.19 3.53 10.98; F63 8.15 4.70 12.61; F65 12.23 2.35 14.26; F70 10.19 5.88 14.25; F71 8.15 2.35 14.26"}, {"state": "the surface with 1 CH₃ on its Sr atom and 1 F fewer", "formula": "Sr₂₇CH₃F₅₃", "bonded_neighbours_Å": {"Sr21": "F45 2.48, F70 2.48, F65 2.48, F44 2.49, F63 2.49, F43 2.49, C81 2.85"}, "bonds_that_tie_it_to_the_surface_Å": {"Sr21": [2.48, 2.48, 2.48, 2.49, 2.49, 2.49]}, "ligands'_bonds_to_metal_atoms_Å": ["CH₃: C81–Sr19 2.85, C81–Sr21 2.85, C81–Sr24 2.85"], "rise_from_its_starting_place_Å": 0.0, "bader_charges_e": {"Sr21": 1.7, "C81": -0.57, "sum over the ligands": -0.8}, "gap_eV": {"r²SCAN+rVV10": 4.06, "HSE06-D3(BJ)": 4.69}, "band_edges_from_the_vacuum_eV": {"r²SCAN+rVV10": {"highest_filled": -5.15, "lowest_empty": -1.09}, "HSE06-D3(BJ)": {"highest_filled": -5.74, "lowest_empty": -1.04}}, "dipole_e_Å": -0.12, "positions_Å": "Sr19 6.10 3.54 13.45; Sr21 10.20 3.54 13.45; Sr24 8.15 -0.02 13.45; F43 10.17 1.19 12.61; F44 12.23 4.71 12.60; F45 10.19 3.53 10.97; F63 8.15 4.68 12.61; F65 12.23 2.35 14.25; F70 10.19 5.88 14.25; C81 8.15 2.35 15.03; H82 7.29 1.85 15.52; H83 9.01 1.85 15.52; H84 8.15 3.35 15.52"}, {"state": "CH₄", "formula": "CH₄", "bonded_neighbours_Å": {"H1": "C2 1.09"}, "bader_charges_e": {"H1": -0.01, "C2": 0.02}}, {"state": "HF", "formula": "HF", "bonded_neighbours_Å": {"H1": "F2 0.92"}, "bader_charges_e": {"H1": 0.72, "F2": -0.72}}, {"state": "the surface without its Sr atom and 2 F", "formula": "Sr₂₆F₅₂", "other_starts_relaxed_by_dft_lie_higher_by_eV": [0.28, 0.48], "bonded_neighbours_Å": {"F62": "Sr20 2.35, Sr19 2.44, Sr18 2.46", "F42": "Sr26 2.36, Sr23 2.44, Sr8 2.46", "F43": "Sr21 2.41, Sr24 2.41, Sr9 2.51", "F44": "Sr9 2.38, Sr18 2.38, Sr8 2.38", "F68": "Sr19 2.34, Sr23 2.34", "Sr20": "F62 2.35, F50 2.39, F51 2.41, F69 2.43, F52 2.46, F65 2.49", "Sr26": "F42 2.36, F50 2.38, F53 2.41, F63 2.43, F56 2.46, F65 2.48", "Sr24": "F58 2.36, F61 2.40, F43 2.41, F67 2.44, F56 2.46, F64 2.47"}, "gap_eV": {"r²SCAN+rVV10": 5.98, "HSE06-D3(BJ)": 7.01}, "dipole_e_Å": 0.24, "positions_Å": "Sr20 8.00 7.05 13.36; Sr24 8.29 14.25 13.37; Sr26 6.03 10.44 13.36; F42 4.12 11.61 12.62; F43 6.28 15.40 12.67; F44 10.20 3.54 10.73; F62 8.04 4.81 12.62; F68 7.66 2.07 14.63"}, {"state": "SrF(CH₃)", "formula": "SrCH₃F", "bonded_neighbours_Å": {"Sr1": "F2 2.10, C3 2.53"}, "bader_charges_e": {"Sr1": 1.59, "F2": -0.83, "C3": -0.56}, "homo_lumo_gap_eV": {"r²SCAN+rVV10": 2.71, "HSE06-D3(BJ)": 3.02}, "positions_Å": "Sr1 8.48 9.42 8.72; F2 6.74 10.10 9.68; C3 8.47 7.21 7.50; H4 8.86 6.38 8.11; H5 7.45 6.91 7.22; H6 9.06 7.18 6.57"}, {"state": "SrF₂", "formula": "SrF₂", "bonded_neighbours_Å": {"Sr1": "F3 2.11, F2 2.11"}, "bader_charges_e": {"Sr1": 1.68, "F3": -0.84}}, {"state": "Al(CH₃)₃", "formula": "AlC₃H₉", "bonded_neighbours_Å": {"Al1": "C2 1.95, C10 1.95, C6 1.95"}, "bader_charges_e": {"Al1": 2.35, "C10": -0.75}}, {"state": "AlF(CH₃)₂", "formula": "AlC₂H₆F", "bonded_neighbours_Å": {"Al1": "F2 1.66, C3 1.94, C7 1.94"}, "bader_charges_e": {"Al1": 2.41, "F2": -0.89, "C7": -0.77}}]}, "run_times": ["r²SCAN+rVV10 relaxation in our DFT code, with the learned potential PET-MAD choosing the steps, 8 runs (78 to 84 atoms): 25 to 87 s each on 16 vCPUs (AMD EPYC, Intel Xeon).", "r²SCAN+rVV10 single point in our DFT code, with a search for lower electronic states, 8 runs (78 to 84 atoms): 33 to 186 s each on 16 vCPUs (AMD EPYC, Intel Xeon).", "search for low forms with the learned potential PET-MAD and D3(BJ), 5 runs (78 to 84 atoms): 858 to 2,594 s each on 16 vCPUs (AMD EPYC, Intel Xeon).", "search for low forms with the learned potential PET-MAD and D3(BJ) (81 atoms): 1,567 s on 32 vCPUs (AMD EPYC).", "rev-vdW-DF2 single point in our DFT code, with a search for lower electronic states, 4 runs (78 to 84 atoms): 29 to 116 s each on 16 vCPUs (AMD EPYC, Intel Xeon).", "RPBE single point in our DFT code, with a search for lower electronic states, 4 runs (78 to 84 atoms): 20 to 22 s each on 16 vCPUs (AMD EPYC).", "HSE06-D3(BJ) single point in our DFT code, with a search for lower electronic states, 3 runs (78 to 81 atoms): 13 to 14 s each on one H200.", "ωB97M-V single point in our DFT code, with a search for lower electronic states, 2 runs (78 to 81 atoms): 20 to 23 s each on one H200.", "HSE06-D3(BJ) single point in our DFT code, with a search for lower electronic states (84 atoms): 241 s on 16 vCPUs (AMD EPYC).", "ωB97M-V single point in our DFT code, with a search for lower electronic states (84 atoms): 1,108 s on 16 vCPUs (Intel Xeon).", "search for a molecule's low forms with the learned potential OrbMol-v2, 6 runs (2 to 13 atoms): 8 to 18 s each on 8 vCPUs (AMD EPYC).", "r²SCAN+rVV10 relaxation of a molecule in our DFT code, with the learned potential OrbMol-v2 choosing the steps, 6 runs (2 to 13 atoms): 12 to 111 s each on 16 vCPUs (AMD EPYC, Intel Xeon).", "r²SCAN+rVV10 single point of a molecule in our DFT code, with a search for lower electronic states, 6 runs (2 to 13 atoms): 29 to 70 s each on 8 vCPUs (AMD EPYC, Intel Xeon).", "rev-vdW-DF2 single point of a molecule in our DFT code, with a search for lower electronic states, 6 runs (2 to 13 atoms): 18 to 44 s each on 8 vCPUs (AMD EPYC, Intel Xeon).", "RPBE single point of a molecule in our DFT code, with a search for lower electronic states, 6 runs (2 to 13 atoms): 9 to 22 s each on 8 vCPUs (AMD EPYC, Intel Xeon).", "HSE06-D3(BJ) single point of a molecule in our DFT code, with a search for lower electronic states, 6 runs (2 to 13 atoms): 19 to 54 s each on 8 vCPUs (AMD EPYC, Intel Xeon).", "ωB97M-V single point of a molecule in our DFT code, with a search for lower electronic states, 3 runs (2 to 5 atoms): 66 to 75 s each on 8 vCPUs (AMD EPYC).", "ωB97M-V single point in our DFT code, with a search for lower electronic states (78 atoms): 22 s on one H100.", "a run of our DFT code that needed more memory, 3 runs (6 to 13 atoms): 31 to 79 s each on 8 vCPUs (AMD EPYC, Intel Xeon).", "ωB97M-V single point of a molecule in our DFT code, with a search for lower electronic states (6 atoms): 78 s on 16 vCPUs (AMD EPYC).", "ωB97M-V single point of a molecule in our DFT code, with a search for lower electronic states, 2 runs (10 to 13 atoms): 19 s each on one H200.", "r²SCAN+rVV10 single point of the bulk crystal in our DFT code, with a search for lower electronic states (3 atoms): 4 s on 16 vCPUs (AMD EPYC).", "rev-vdW-DF2 single point of the bulk crystal in our DFT code, with a search for lower electronic states (3 atoms): 4 s on 16 vCPUs (AMD EPYC).", "RPBE single point of the bulk crystal in our DFT code, with a search for lower electronic states (3 atoms): 3 s on 16 vCPUs (AMD EPYC).", "HSE06-D3(BJ) single point of the bulk crystal in our DFT code, with a search for lower electronic states (3 atoms): 30 s on 16 vCPUs (AMD EPYC).", "ωB97M-V single point of the bulk crystal in our DFT code, with a search for lower electronic states (3 atoms): 18 s on one H200."]}